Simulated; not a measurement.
{"what": "Modifying a surface, as before an etch: added O, on bare Ru(10-10)", "coverage": "16 O atoms in the cell, which is 17.4 per nm², or 2 for each (1×1) cell of the unreconstructed face", "series": "The coverage changes, through 1, 2, 4, 6, 8, 12, 16 and 24 in the cell.", "method": "Plane-wave PAW DFT in our DFT code, with a smooth cutoff centred on 570 eV, a shifted 3×4 mesh, a dipole correction, and Gaussian smearing of 0.2 eV, extrapolated to zero. Slabs and gases were relaxed in r²SCAN+rVV10. RPBE and rev-vdW-DF2 are single points on the r²SCAN+rVV10 structures and lattice, and of those only rev-vdW-DF2 has dispersion. The cell keeps the untreated lattice, so a modified layer can be strained. Energies have no zero-point, thermal or spin–orbit terms, and none is a barrier. Each slab's energy had a search for lower electronic states, spin-polarised ones included. Each gas is the lowest of a few shapes, in each functional's own lowest spin, which needn't be the measured ground state.", "starting_surface": "Ru₆₄, over 91.7 Å². The slab was cut from the bulk crystal, with 8 atomic layers. The lowest 2 are held at the bulk's places.", "search": "Basin hopping with short anneals, on the learned potentials PET-MAD-XS and PET-MAD-S (1.6), which have no spin, tried 23,085 structures, with the added atoms on the surface, in its bonds and beneath it. From the lowest, 200 more were tried on another learned potential. The lowest structures with other added elements were also tried here, first on a learned potential. The surface's own atoms could move, but none was added or lost. A structure didn't count if a molecule had come off, if two like added atoms had bonded, if one lay among the held atoms, or if it stood over 6 Å above the starting top. DFT calculated 20 of them and relaxed 3, with PET-MAD-S choosing the optimiser's steps. The lowest in this cell needn't be the real surface's form, nor one that it can reach.", "known_errors": "This kind's check against measurements passed for structures, and missed for energies and levels. In r²SCAN+rVV10, 25 bond lengths of adatoms on metals, Si and Ge were off by a mean 1.3% (0.03 Å), and the commonest site was right in all 30 layers, though for I on Ni(100) the lowest structure was a rebuilt one, and not the measured overlayer. It overbound H, O, Cl and I on metals by a mean 12% of the bond to the free atom (0.41 eV in 14 cases, against a mark of 8%), and by 28% in the four with a halogen. On those 14, rev-vdW-DF2 erred by 12% and RPBE by 5%. They take the lowest calculated coverage, which can be below the measured one. In r²SCAN+rVV10, eight changes of a work function, ionisation energy or electron affinity were off by a mean 38% (0.51 eV, against a mark of 25%), and 11 of 12 measured signs were right. The largest error was 87% (2.6 eV), for O on diamond, where the search found a rebuilt layer that the real surface needn't have. Against nine measured enthalpies of reactions among main-group gases, the bare electronic energies were off by a mean 2% (0.16 eV) in r²SCAN+rVV10, 8% in RPBE, 5% in rev-vdW-DF2 and 2% in HSE06. Against four of tungsten's fluorides, which also lack spin–orbit coupling, r²SCAN+rVV10 overbound by a mean 7% (0.9 eV). Removal energies haven't been checked against measurements, and aren't etch rates. They can jump by several eV between coverages, with how well the hole heals. Of about 1,600 whose remaining atoms another calculation also reached, a fifth were over 10% lower with the rest in its lowest known form. RPBE's removal energies can be far below the others'. In one test each on Si, TiN and HfO₂, relaxing the slabs in RPBE at its own volume raised them by 1, 5 and 19% (up to 0.65 eV), which closed under a fifth of that difference. A second search, twice as hard and from another seed, ended over 0.05 eV a cell above or below the first in 3 of 78 plain overlayers, and in 33 of 76 rebuilt layers. Those 33 differed by a median 3% of the mean reaction energy (0.04 eV), and four by over 10%. On the same structures and one k-point, VASP differed from our DFT code by a mean 0.7% in both 173 reaction energies (0.01 eV) and 100 removal energies (0.03 eV). Lower structures can still have been missed. A rebuilt layer's shift of levels depends on the structure that its search ended in, which all the methods share. In 76 such layers a second search moved it by a mean 22% (0.24 eV) in r²SCAN+rVV10, and by up to 2 eV, with a change of sign. It moved 78 plain overlayers' shifts by a mean 4%, and seven of those by 0.05 to 0.5 eV.", "doubts": ["Some of these results are doubtful; see the notes after them."], "lowest_structure_in_r²SCAN+rVV10": "Back bonds broken in the cell: 20. Added atoms that lie beneath a neighbour: 4. Atoms other than H, N, O, S and halogens that lie over 1.2 Å from the starting places that they best match: 4 Ru (up to 2.9 Å; 2 lifted by over 1.5 Å, and at most 1.7). New bonds among the surface's own atoms: 2 Ru–Ru.", "reaction_energies_eV (negative is downhill)": [{"reaction": "1/2 O₂(g) → O(surface)", "mean_from_the_starting_surface": {"r²SCAN+rVV10": -2.15, "RPBE": -1.58, "rev-vdW-DF2": -2.09}, "methods_on_its_sign": "they agree", "mean_from_12_to_16_in_the_cell": {"r²SCAN+rVV10": -1.29, "RPBE": -0.65, "rev-vdW-DF2": -1.17}}, {"reaction": "O(g) → O(surface)", "mean_from_the_starting_surface": {"r²SCAN+rVV10": -4.98, "RPBE": -4.48, "rev-vdW-DF2": -5.17}, "methods_on_its_sign": "they agree"}, {"reaction": "H₂O(g) → O(surface) + H₂(g)", "mean_from_the_starting_surface": {"r²SCAN+rVV10": 0.34, "RPBE": 0.78, "rev-vdW-DF2": 0.34}, "methods_on_its_sign": "they agree"}], "taking_off_an_atom": {"about": "The energy to take one atom of the surface into the gas, alone or with ligands from within 5 Å. PET-MAD-S ranked up to 12 unlike atoms that have enough within that reach, mostly with only their own and the nearest others, and DFT relaxed what the easiest of those left behind. That had no further search, so each value is an upper bound on its reaction's energy in this cell. A lone atom was taken from a modified site. Bonds and moves are net changes, since a like atom can drop into the hole. Only these products were tried.", "from_this_surface": [{"leaves_as": "Ru(g)", "its_unpaired_electrons_in_r²SCAN+rVV10": 4, "energy_eV": {"r²SCAN+rVV10": 8.15, "RPBE": 7.01, "rev-vdW-DF2": 8.53}, "methods_on_the_sign": "they agree", "bonds_cut": {"Ru–Ru": 10, "Ru–O": 1}, "atoms_tried": 6, "largest_move_of_the_rest_Å": 0.31, "doubts": ["Some of these results are doubtful; see the notes after them."], "notes_on_the_results": {"doubts": ["It's magnetic in r²SCAN+rVV10 (9.8 μB over all atoms) but hardly or not at all in RPBE, so that may be r²SCAN's known excess of magnetism."]}}, {"leaves_as": "RuO₃(g)", "its_unpaired_electrons_in_r²SCAN+rVV10": 0, "energy_eV": {"r²SCAN+rVV10": 5.81, "RPBE": 3.14, "rev-vdW-DF2": 5.1}, "methods_on_the_sign": "they agree", "bonds_cut": {"Ru–Ru": 3, "Ru–O": 5}, "net_bonds_gained_by_the_rest": {"Ru–O": -1}, "its_ligands": "It had 3 of its 3 ligands already.", "atoms_tried": 6, "largest_move_of_the_rest_Å": 1.01, "doubts": ["Some of these results are doubtful; see the notes after them."], "notes_on_the_results": {"doubts": ["It's magnetic in r²SCAN+rVV10 (6.7 μB over all atoms) but hardly or not at all in RPBE, so that may be r²SCAN's known excess of magnetism."]}}, {"leaves_as": "RuO₄(g)", "its_unpaired_electrons_in_r²SCAN+rVV10": 0, "energy_eV": {"r²SCAN+rVV10": 6.14, "RPBE": 2.99, "rev-vdW-DF2": 5.28}, "methods_on_the_sign": "they agree", "bonds_cut": {"Ru–Ru": 3, "Ru–O": 6}, "net_bonds_gained_by_the_rest": {"Ru–O": -2}, "its_ligands": "It had 4 of its 4 ligands already.", "atoms_tried": 6, "largest_move_of_the_rest_Å": 0.39, "doubts": ["Some of these results are doubtful; see the notes after them."], "with_the_rest_in_its_lowest_known_form": {"about": "Another calculation reached a lower structure of the remaining atoms, by taking Ru off the surface with added O (12 in the cell). Getting there from this one may take several hops, which weren't calculated, or only another order of the spins.", "energy_eV": {"r²SCAN+rVV10": 3.21, "RPBE": 0.31, "rev-vdW-DF2": 2.4}, "doubts": ["Some of these results are doubtful; see the notes after them."], "notes_on_the_results": {"doubts": ["It's magnetic in r²SCAN+rVV10 (6.1 μB over all atoms) but hardly or not at all in RPBE, so that may be r²SCAN's known excess of magnetism."]}}, "notes_on_the_results": {"doubts": ["It's magnetic in r²SCAN+rVV10 (6.6 μB over all atoms) but hardly or not at all in RPBE, so that may be r²SCAN's known excess of magnetism."]}}], "from_the_starting_surface": [{"leaves_as": "Ru(g)", "its_unpaired_electrons_in_r²SCAN+rVV10": 4, "energy_eV": {"r²SCAN+rVV10": 7.91, "RPBE": 6.92, "rev-vdW-DF2": 8.22}, "methods_on_the_sign": "they agree", "bonds_cut": {"Ru–Ru": 8}, "atoms_tried": 3, "largest_move_of_the_rest_Å": 0.07, "doubts": ["Some of these results are doubtful; see the notes after them."], "notes_on_the_results": {"doubts": ["It's magnetic in r²SCAN+rVV10 (13.0 μB over all atoms) but hardly or not at all in RPBE, so that may be r²SCAN's known excess of magnetism.", "In r²SCAN+rVV10 the program warned of: unconfirmed state.", "In RPBE the program warned of: unconfirmed state.", "In rev-vdW-DF2 the program warned of: unconfirmed state."]}}]}, "the_modified_layer": {"about": "All in r²SCAN+rVV10, as means over each group. For the surface's own atoms, two numbers are the values before and after the modification. Bonds are judged by distance. A back bond joins two of the starting surface's atoms, other than H and terminal groups, and counts as broken once it's 25% longer or another atom has gone into it. ICOHP (more negative for a stronger covalent bond, and not a bond energy) and the bond order ICOBI come from our DFT code's own, still provisional projection, and compare only between bonds of the same elements. Bader's charges are left out where their basins are in doubt. Löwdin's depend on the projection, and show only trends.", "added_atoms": [{"atoms": "8 O, bonded to 3 Ru", "height_over_those_Å": 1.05, "Bader_charge_e": -0.82, "Löwdin_charge_e": -0.6, "O–Ru": {"length_Å": 2.0, "range_Å": [1.97, 2.05], "ICOHP_eV": -3.36, "ICOBI": 0.47}}, {"atoms": "4 O, bonded to 4 Ru, with at least one of those over 0.6 Å above it", "height_over_those_Å": 0.36, "Bader_charge_e": -0.96, "Löwdin_charge_e": -0.7, "O–Ru": {"length_Å": 2.08, "range_Å": [2.0, 2.18], "ICOHP_eV": -2.74, "ICOBI": 0.34}}, {"atoms": "4 O, bonded to 2 Ru", "height_over_those_Å": 0.79, "Bader_charge_e": -0.81, "Löwdin_charge_e": -0.54, "O–Ru": {"length_Å": 1.838, "ICOHP_eV": -5.71, "ICOBI": 0.77}}], "lowest_and_highest_added_atom_over_the_starting_top_Å": [-0.27, 2.14], "mean_distance_to_the_nearest_like_added_atom_Å": {"O": 2.65}, "the_surface's_atoms": [{"atoms": "8 Ru, bonded to 1 O of the added atoms", "rise_Å": -0.01, "Bader_charge_e": [0.01, 0.25], "change_of_Löwdin_charge_e": 0.18, "back_bonds_an_atom": {"before": 11.0, "kept": 10.0, "broken": 1.0}, "kept_back_bonds": {"to": "Ru", "length_Å": [2.653, 2.669], "ICOHP_eV": [-1.5, -1.44], "ICOBI": [0.307, 0.316]}}, {"atoms": "8 Ru, bonded to 3 O of the added atoms", "rise_Å": 0.13, "Bader_charge_e": [-0.04, 0.78], "change_of_Löwdin_charge_e": 0.61, "size_of_the_Hirshfeld_moment_μB": [0.38, 0.01], "back_bonds_an_atom": {"before": 9.0, "kept": 8.0, "broken": 1.0, "new": {"Ru": 0.2}}, "kept_back_bonds": {"to": "Ru", "length_Å": [2.639, 2.701], "ICOHP_eV": [-1.58, -1.27], "ICOBI": [0.354, 0.293]}}, {"atoms": "2 Ru, bonded to 4 O of the added atoms", "rise_Å": 1.04, "Bader_charge_e": [-0.04, 1.42], "change_of_Löwdin_charge_e": 0.95, "size_of_the_Hirshfeld_moment_μB": [0.75, 0.03], "back_bonds_an_atom": {"before": 8.0, "kept": 2.0, "broken": 6.0}, "kept_back_bonds": {"to": "Ru", "length_Å": [2.608, 2.598], "ICOHP_eV": [-1.75, -1.44], "ICOBI": [0.399, 0.401]}}, {"atoms": "2 lifted Ru, bonded to 4 O of the added atoms", "rise_Å": 1.67, "Bader_charge_e": [-0.04, 1.33], "change_of_Löwdin_charge_e": 0.94, "size_of_the_Hirshfeld_moment_μB": [0.75, 0.03], "back_bonds_an_atom": {"before": 8.0, "kept": 2.0, "broken": 6.0, "new": {"Ru": 1.0}}, "kept_back_bonds": {"to": "Ru", "length_Å": [2.608, 2.637], "ICOHP_eV": [-1.76, -1.45], "ICOBI": [0.4, 0.404]}}], "broken_back_bonds_in_the_cell": 20, "the_cell's_net_and_summed_absolute_moments_μB": {"before": [-0.0, 13.8], "after": [-0.04, 6.1], "note": "5.6 of that last sum lies on the held atoms at the slab's back, and not in the modified layer."}}, "levels_eV": {"work_function_before_and_after": {"r²SCAN+rVV10": [4.86, 6.09], "RPBE": [4.57, 5.71], "rev-vdW-DF2": [5.01, 6.14]}, "its_change": {"r²SCAN+rVV10": 1.23, "RPBE": 1.15, "rev-vdW-DF2": 1.12}}, "other_structures": {"others_that_r²SCAN+rVV10_relaxed_to_within_0.01_to_0.2_eV_a_cell": 0, "some_with_other_sites_or_bonds (which needn't be the next lowest)": [{"r²SCAN+rVV10_energy_above_this_one_eV_a_cell": 3.71, "added_atoms": "7 O bonded to 2 Ru; 5 O bonded to 3 Ru; 4 O bonded to 4 Ru. Broken bonds of the surface's own: 0."}]}, "structure": {"about": "Relaxed in r²SCAN+rVV10, in Cartesian Å, and without its 32 deepest atoms.", "cell": [[10.788, 0.0, 0.0], [0.0, 8.504, 0.0], [0.0, 0.0, 27.0]], "added": ["O 1.38 4.35 11.78", "O 6.78 4.35 11.78", "O 4.01 4.35 11.78", "O 9.40 4.35 11.78", "O 1.40 7.13 11.29", "O 6.79 7.13 11.29", "O 9.39 7.13 11.29", "O 4.00 7.13 11.29", "O 0.00 0.88 10.44", "O 5.39 0.88 10.44", "O 2.70 0.91 10.41", "O 8.09 0.91 10.41", "O 6.72 3.20 9.37", "O 1.33 3.20 9.37", "O 9.46 3.20 9.37", "O 4.06 3.20 9.37"], "others": ["Ru 8.09 5.57 11.31", "Ru 2.70 5.57 11.31", "Ru 0.00 3.91 10.68", "Ru 5.39 3.91 10.68", "Ru 0.00 7.42 9.86", "Ru 5.39 7.42 9.86", "Ru 2.70 7.51 9.85", "Ru 8.09 7.51 9.85", "Ru 9.39 5.35 9.02", "Ru 1.40 5.35 9.02", "Ru 3.99 5.35 9.02", "Ru 6.79 5.35 9.02", "Ru 6.73 1.11 9.00", "Ru 9.45 1.11 9.00", "Ru 1.34 1.11 9.00", "Ru 4.06 1.11 9.00", "Ru 4.05 7.45 7.41", "Ru 9.45 7.45 7.41", "Ru 6.73 7.45 7.41", "Ru 1.34 7.45 7.41", "Ru 6.73 3.14 7.34", "Ru 1.34 3.14 7.34", "Ru 9.45 3.14 7.34", "Ru 4.06 3.14 7.34", "Ru 2.70 5.34 6.67", "Ru 8.09 5.34 6.67", "Ru 5.39 5.35 6.65", "Ru 10.79 5.35 6.65", "Ru 8.09 1.04 6.58", "Ru 2.70 1.04 6.58", "Ru 5.39 1.05 6.58", "Ru 10.79 1.05 6.58"]}, "notes_on_the_results": {"doubts": ["It's magnetic in r²SCAN+rVV10 (6.1 μB over all atoms) but hardly or not at all in RPBE, so that may be r²SCAN's known excess of magnetism.", "Of the starting surface: It's magnetic in r²SCAN+rVV10 (13.8 μB over all atoms) but hardly or not at all in RPBE, so that may be r²SCAN's known excess of magnetism."]}, "run_times": ["r²SCAN+rVV10 relaxation of the starting surface in our DFT code, with other functionals' single points (64 atoms): 5,924 s on 16 vCPUs (AMD EPYC).", "r²SCAN+rVV10 relaxations of a gas in our DFT code, with other functionals' single points, 7 runs (1 to 5 atoms): 29 to 1,510 s each on 8 vCPUs (AMD EPYC).", "relaxations with the treatment undone, on the learned potential PET-MAD-S (1.6): 33 s on 32 vCPUs (AMD EPYC).", "r²SCAN+rVV10 relaxations of the surfaces that products leave behind, in our DFT code, with other functionals' single points, 2 runs (63 to 79 atoms): 2,002 to 11,824 s each on 32 vCPUs (AMD EPYC).", "basin hopping on the learned potentials PET-MAD-XS and PET-MAD-S (1.6), 2 runs (80 atoms): 1,690 to 1,763 s each on 16 vCPUs (AMD EPYC, Intel Xeon).", "random changes to structures, with no calculation: 7 s on 4 vCPUs (AMD EPYC).", "relaxations with a learned potential, and not DFT, 2 runs (80 atoms): 2 to 26 s each on one shared H100.", "r²SCAN+rVV10 relaxations of a coverage's candidates in our DFT code, with other functionals' single points (80 atoms): 14,801 s on 32 vCPUs (AMD EPYC)."]}